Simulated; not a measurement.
{"formula": "La2PdAu3Si4", "space_group": "P-4m2", "property": "plasma frequency and Fermi velocity", "method": {"name": "r²SCAN", "program": "The DFT code and BoltzTraP2 26.3.1", "known_error": "In our tests on 28 metals, its plasma frequencies missed the measured ones by 13% in the median and were mostly too high, most of all in the magnets Fe and FeSn, at 1.7 and 2.6 times the measured."}, "notes": ["BoltzTraP2 interpolated the bands from 1768 irreducible k-points. The sums over the Fermi surface are at 300 K, without spin–orbit coupling. The plasma frequency is Drude's, unscreened. All electrons are taken to have one mean free path λ, which isn't calculated. Correlations that make electrons heavier are left out."], "values": {"plasma_frequency_eV": 4.15, "rms_fermi_velocity_1e5_m_per_s": 5.39, "resistivity_times_mean_free_path_1e-16_ohm_m2": 17.1, "lowest_plasma_frequency_eV": 2.89, "highest_plasma_frequency_eV": 4.65, "resistivity_times_mean_free_path_along_best_axis_1e-16_ohm_m2": 13.9, "resistivity_times_mean_free_path_along_worst_axis_1e-16_ohm_m2": 31.3}, "structure": {"cell": {"a": 4.382, "c": 10.095}, "sites": [["La", "2g", 0, 0.5, 0.2503], ["Pd", "1a", 0, 0, 0], ["Au", "1b", 0.5, 0.5, 0], ["Au", "2g", 0, 0.5, 0.624], ["Si", "1c", 0.5, 0.5, 0.5], ["Si", "1d", 0, 0, 0.5], ["Si", "2g", 0, 0.5, 0.8735]], "relaxed_in": "r²SCAN", "starting_structure": "a calculated one from the Alexandria database"}, "ground_state": {"method": "r²SCAN", "program": "dft", "energy_above_hull_meV_per_atom": 36, "magnetic_order": "none"}, "notes_on_the_results": {"notes": ["The plasma frequency is 4.65 eV in the ab plane and 2.89 along c, with a root mean square of 4.15. On their own k-mesh, these sums have 0.44 states per eV and atom at the Fermi level.", "The resistivity times λ is 13.9 × 10⁻¹⁶ Ω m² in the ab plane and 31.3 along c, with a harmonic mean of 17.1."]}, "run_times": {"this_property": ["r²SCAN single point with band energies (10 atoms, 256 k-points, bands at 50 k-points): 26 s on 4 vCPUs (AMD EPYC).", "r²SCAN single point with band energies, 9 runs (10 atoms, 256 k-points): from 14 s (bands at 126 k-points) to 37 s (bands at 884 k-points) on 16 vCPUs (AMD EPYC), summing to 3.8 min.", "BoltzTraP2, band interpolation and Boltzmann transport, 5 runs (10 atoms, 5 bands): from 3 s (50 irreducible k-points) to 21 s (1,768 irreducible k-points) on 4 vCPUs (AMD EPYC), summing to 40 s.", "Together these used 66 vCPU-minutes."]}}